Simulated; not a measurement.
{"formula": "TbVB4", "space_group": "Pbam", "property": "Bader charges", "method": {"name": "r²SCAN, with Bader's analysis of the density", "program": "our DFT code", "known_error": "In our tests on ten compounds of lanthanides with 4f in the core, our DFT code's charge on the lanthanide was 0.03 to 0.08 e higher than VASP's, and no other element's differed by more."}, "notes": ["Sites are numbered by element in the order of the structure's list, and are given only where an element's atoms differ by 0.05 e or more.", "A Bader charge is not an oxidation state: in a salt it's usually smaller, and in an alloy it also counts how the atoms share the space.", "Our own script averages the atoms' charges, and gives any maximum of the density on a bond between two like atoms of a non-metal or metalloid to those atoms.", "Electrons between the atoms, as in an electride, count as an atom's unless the density has a maximum there.", "The remaining notes are on the crystal's structure and ground state.", "Tb is calculated as trivalent, with its 4f electrons held in the core, so their moment and levels are left out. Its PAW file is pslibrary's, regenerated with an added f projector that was set by agreement with VASP."], "structure": {"cell": {"a": 6.011, "b": 11.636, "c": 3.45}, "sites": [["Tb", "4g", 0.1238, 0.1515, 0], ["V", "4g", 0.1264, 0.4175, 0], ["B", "4h", 0.0235, 0.6915, 0.5], ["B", "4h", 0.1143, 0.5471, 0.5], ["B", "4h", 0.1368, 0.9674, 0.5], ["B", "4h", 0.2153, 0.8148, 0.5]], "relaxed_in": "r²SCAN", "starting_structure": "a calculated one from the Materials Project"}, "values": {"mean_charges_e": {"Tb": 1.62, "V": 1.14, "B": -0.69}, "charges_of_unlike_sites_e": {"B1": -0.68, "B2": -0.76, "B3": -0.65, "B4": -0.67}, "mean_basin_volumes_Å3": {"Tb": 13.9, "V": 9.2, "B": 9.3}}, "ground_state": {"method": "r²SCAN", "program": "our DFT code", "energy_above_hull_meV_per_atom": 0, "magnetic_order_without_4f_moments": "none"}, "run_times": {"this_property": ["Our DFT code, r²SCAN single point with Bader charges (24 atoms, 360 k-points): 23 s on 16 vCPUs (AMD EPYC)."]}}